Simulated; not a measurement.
{"step": "Hf(HF)NF2* → HfNF2* + HF*", "face": "HfN(100)", "about": "Part of a network of reactions for the thermal atomic layer deposition of HfN on itself. The slab was cut from the crystal at rev-vdW-DF2's lattice (a = 4.529 Å), and is 6.9 Å thick, with its lowest 50% of atoms held and Hf and N outermost. In rev-vdW-DF2 it had the lowest surface energy of 6 endings with the film's own formula, of 6 low-index faces that aren't polar, each in its smallest cell. In rev-vdW-DF2's tests of this slab with Cl, CO and an adatom, a finer k-mesh than the energies' moved an energy of adsorption by up to 0.02 eV (1.1%), a wider cell (where the site was the same) by 0.01 eV (0.6%), and more held layers by 0.07 eV (3.0%), where the percentages are of those energies' mean size. Its low work function can bring the program's warning of density in the vacuum, but 7.5 Å more vacuum moved the energies of NH₃, NH₂ and Br by at most 0.001 eV (0.1% of their binding). Vibrations are taken on a rigid slab, so by the reduced mass the stretch of a bond to one of its N, other than H's, can be a quarter or more too low.", "method": "Plane-wave PAW DFT in our DFT code. rev-vdW-DF2 made the structures and vibrations, from starts that learned potentials proposed, and r²SCAN+rVV10, optB88-vdW and RPBE are single points on those structures. optB88-vdW is close kin to rev-vdW-DF2, so their agreement shows little, and RPBE has no dispersion, so it binds large fragments too weakly. A star marks what is adsorbed. Each fragment is alone in its cell on a clean face, where a film that grows is crowded and rough. Energies are electronic, with no zero-point energy unless they say so. The slab is Hf40N40, with its lowest 40 atoms held, in a cell of 1.03 nm² by 25 Å, with a dipole correction. Its k-mesh is 2×2 shifted for structures and 3×3 for energies, which are extrapolated from a Gaussian smearing of 0.2 eV. Each energy had a search for lower electronic states. rev-vdW-DF2's also tested for a magnet, and the other methods have spin only where it found one. Wavenumbers are with the slab held still, so by the reduced mass the stretch of a bond to one of its atoms is too low, by up to about half where that atom is much the lighter. Reactants and products are each at their lowest found, and apart, from runs that aren't among those timed here. Atoms count as bonded within 1.22 times the sum of their covalent radii plus 0.1 Å, and hollows of different stacking aren't told apart.", "search": "The learned potential PET-MAD began 18 scans and 40 guesses with the bonds half made, and refined the lowest, which it also tried at 24 other places. Another learned potential climbed from 32 copies of the lowest tops. DFT tried 2 of the lowest paths, and a lower one may exist. Moves between sites and conformers are taken to be faster than the step. One calculator jumped between all these structures, which is the likely cause of any warning on its trajectory's energy.", "known_errors": ["Against 15 barriers of small molecules on Ru, Rh, Ir and NiAl, derived from measurements (three are those of functionals that match molecular beams, one of them RPBE), the mean absolute error was 0.41 eV (46% of the mean size) in rev-vdW-DF2, 0.50 (55%) in r²SCAN+rVV10, 0.35 (39%) in optB88-vdW and 0.16 (18%) in RPBE. On average rev-vdW-DF2 put the 7 from the gas 0.56 eV (77%) too low, the 5 splittings on the surface 0.29 eV (31%) too low and the 3 recombinations 0.28 eV (22%) too high. In rev-vdW-DF2, 29 differences between them of over 0.2 eV (0.87 on average) were 58% off, and 86% had the right sign. So rev-vdW-DF2 missed our pass mark (0.2 eV and 25%, with differences under 50% off and 85% right in sign). RPBE met it. Trends between faces are barely tested. No measured case had a halogen, a precursor or a large ligand, or was on Mo or a silicide.", "In all 26 whole reactions that were checked against tabulated enthalpies (of metal halides, carbonyls and RuO₄), all four methods put the way from the gaseous precursor to the film too far uphill, by a mean 1.6 to 1.9 eV a molecule (47% to 57% of the mean size). Their spread doesn't show this error, and how it's shared among the steps is unknown.", "A random 162 steps were searched again on PET-MAD alone, about three times as hard and from another seed. In rev-vdW-DF2 its top was over 0.1 eV lower (about 14% of a typical barrier) in 24, and that much higher in 11. Only 10 of the lower ones were converged saddles that lead to the products, and those were at most 0.5 eV lower.", "As a test of the program alone, VASP made r²SCAN+rVV10 single points on the same structures for 1099 steps of smaller fragments without spin. Its barriers differed from our DFT code's by a mean 0.004 eV (0.6% of their mean size), and by at most 0.03."], "outcome": "The top is a saddle that was converged on DFT's forces, with a negative curvature along its mode. DFT relaxations from its two sides gave the structures before and after it. Those could stop at 0.05 eV/Å, so either may be a shelf and no true minimum.", "top_above_the_reactants_eV": {"rev-vdW-DF2": 0.58, "r²SCAN+rVV10": 0.49, "optB88-vdW": 0.54, "RPBE": 0.43, "range": "0.15 eV, 29% of their mean size (0.09 eV without RPBE)"}, "rates": {"about": "By transition-state theory, at kT/h over the highest in free energy of the top and the two sides, with no tunnelling, diffusion or count of equivalent paths. Where two fragments meet, a constant is per site, and is to be multiplied by both coverages. The adsorbate's atoms vibrate harmonically on a rigid slab, with imaginary modes and those under 50 cm⁻¹ raised to that, which understates the entropy of what is loosely bound.", "°C": [200, 300, 400], "forward": {"rev-vdW-DF2_zero_point_change_to_the_top_eV": -0.01, "rev-vdW-DF2_prefactor_over_the_top_at_300_°C_per_s": "6.8e+12", "log10_rate_constant_per_s": {"rev-vdW-DF2": [6.7, 7.8, 8.5], "r²SCAN+rVV10": [7.6, 8.6, 9.2], "optB88-vdW": [7.1, 8.2, 8.9], "RPBE": [8.3, 9.1, 9.7], "range": [1.6, 1.3, 1.2], "range_without_RPBE": [0.9, 0.8, 0.7]}}}, "in_rev-vdW-DF2": {"apart": {"Hf(HF)NF2*": "Hf to 4 Hf and 1 N; F to 1 Hf (×2); N to 1 Hf", "HfNF2*": "Hf to 4 Hf and 1 N; F to 1 Hf (×2); N to 1 Hf"}, "along_the_path": {"before": {"eV_against_the_top_on_the_structures_mesh": -0.48, "parting_Hf1–F2_Å": 2.23, "bonded": "Hf to 4 Hf and 1 N; F to 1 Hf (×2); N to 1 Hf"}, "top": {"eV_against_the_top_on_the_structures_mesh": 0.0, "parting_Hf1–F2_Å": 3.4, "bonded": "Hf to 4 Hf and 1 N; F to 1 Hf (×2); N to 1 Hf"}, "after": {"eV_against_the_top_on_the_structures_mesh": -0.55, "parting_Hf1–F2_Å": 4.56, "bonded": "Hf to 4 Hf and 1 N; F to 1 Hf (×3); N to 1 Hf"}}, "at_the_top": {"bonds_to_the_slab_Å": {"Hf1–N(s)": [2.13], "Hf1–Hf(s)": [3.0, 3.18, 3.28, 3.33], "F4–Hf(s)": [2.16], "F5–Hf(s)": [2.17], "N6–Hf(s)": [1.98]}, "own_bonds_Å": {"F2–H3": 0.96, "Hf1–F4": 2.12, "Hf1–F5": 2.34, "Hf1–N6": 1.88}, "bader_charge_e": -1.18, "bader_charges_e": {"Hf1": 1.91, "F2": -0.77, "H3": 0.71, "F4": -0.77, "F5": -0.81, "N6": -1.45}, "work_function_eV": {"clean": 2.87, "with_it": 3.78}, "d_band_centre_of_the_bonded_atoms_when_clean_eV": 1.44, "moment_of_the_cell_μB": 0.48, "largest_move_of_a_slab_atom_Å": 0.36, "wavenumbers_cm-1": "65i 35 75 96 101 147 159 217 238 272 313 328 378 613 649 768 796 3395", "structure_Å": "Hf1 0.00 0.00 2.17; F2 3.02 0.73 3.55; H3 2.84 -0.03 2.99; F4 -0.69 -2.01 2.09; F5 2.06 -1.11 2.12; N6 -1.67 0.86 2.14; Hf(s) -0.97 -2.22 -0.04; Hf(s) 1.12 1.97 -0.06; Hf(s) -2.05 0.96 0.20; Hf(s) 2.18 -1.18 -0.05; N(s) 0.07 -0.15 0.04"}}, "notes": ["HF* has no energy, as it relaxed to F* + H*."], "run_times": ["a search for a fragment's poses with the learned potential PET-MAD (86 atoms): 830 s on 16 vCPUs (AMD EPYC).", "a search for a step's saddles with the learned potential PET-MAD (86 atoms): 1,442 s on 16 vCPUs (AMD EPYC).", "rev-vdW-DF2 search for a saddle and its ends in our DFT code, with the learned potential PET-MAD choosing the steps, 2 runs (86 atoms): 1,465 to 1,829 s each on 16 vCPUs (AMD EPYC).", "rev-vdW-DF2 relaxation of a slab in our DFT code (80 atoms): 41 s on 16 vCPUs (AMD EPYC).", "rev-vdW-DF2 single point on a slab in our DFT code, with a search for lower electronic states, 3 runs (80 to 86 atoms): 50 to 960 s each on 16 vCPUs (AMD EPYC, Intel Xeon).", "r²SCAN+rVV10 single point on a slab in our DFT code, with a search for lower electronic states, 2 runs (80 to 86 atoms): 185 to 1,372 s each on 16 vCPUs (AMD EPYC, Intel Xeon).", "optB88-vdW single point on a slab in our DFT code, with a search for lower electronic states, 2 runs (80 to 86 atoms): 68 to 658 s each on 16 vCPUs (AMD EPYC).", "RPBE single point on a slab in our DFT code, with a search for lower electronic states, 2 runs (80 to 86 atoms): 60 to 836 s each on 16 vCPUs (AMD EPYC, Intel Xeon).", "searches for saddles and their ends with a learned potential, and not DFT (86 atoms): 11 s on one shared H100.", "rev-vdW-DF2 force constants of an adsorbate by finite differences in our DFT code (86 atoms): 1,536 s on 16 vCPUs (Intel Xeon)."]}